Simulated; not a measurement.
{"formula": "SiSe2", "space_group": "Ibam", "property": "relaxed structure and ground state", "method": {"name": "r²SCAN+D3", "program": "dft", "in_general": "The crystal is relaxed with density functional theory in a plane-wave PAW code, using r²SCAN+D3, with spin. That is r²SCAN, a meta-GGA functional, with the D3(BJ) correction for dispersion forces. DFT starts from a learned potential's guess (PET-MAD or PET-OMat) where that lies near the starting structure, and from the starting structure too where the guess goes far. A few collinear magnetic orders are tried wherever a moment survives, and the relaxation keeps the starting symmetry unless such an order lowers it. All this is at 0 K, for perfectly ordered crystals, without zero-point energy, spin–orbit coupling or a Hubbard U. D3 adds an attraction between pairs of atoms, whose strength goes by their elements and their numbers of neighbours. It is used with Becke–Johnson damping and without its three-body term. D4 has one, but its pair terms differ too, since they depend on charges and have other fitted numbers. In the binding between layers, chains or molecules, that difference outweighed the triples in about half of 38 crystals that we compared. For some elements the pairs' strength can change abruptly with the number of neighbours, which put steps of up to 75 meV per atom in the energies of their measured crystals as we scaled the cells. Such steps turned up with Cr, Mn, Fe, Co, Ni, Ge, Mo, Tc, Ru, Pd, In, Sn, W, Re, Tl and Pb, though seldom with some of them."}, "values": {"volume_Å3_per_atom": 28.02, "density_g_per_cm3": 3.67, "formation_energy_eV_per_atom": -0.494, "band_gap_eV": 2.06, "least_direct_gap_eV": 2.3, "magnetic_order": "none"}, "structure": {"cell": {"a": 5.944, "b": 9.687, "c": 5.84}, "sites": [["Si", "4a", 0, 0, 0.25], ["Se", "8j", 0.2154, 0.1235, 0]], "relaxed_in": "r²SCAN+D3", "starting_structure": "a measured one from the Crystallography Open Database", "before_relaxation": {"space_group": "Ibam", "cell": {"a": 5.998, "b": 9.669, "c": 5.851}, "sites": [["Si", "4a", 0, 0, 0.25], ["Se", "8j", 0.2116, 0.1234, 0]]}}, "measured": ["Measured at an unlisted temperature: a = 5.998 Å, b = 9.669 Å and c = 5.851 Å (Peters and Krebs, Acta Crystallographica B 38, 1270, 1982; COD 2107125). The relaxed volume is 0.9% smaller. In the measured cell, the relaxed fractional coordinates put every atom within 0.03 Å of its measured place."], "notes_on_the_results": {"notes": ["Relaxed SiSe₂: space group Ibam, 6 atoms in the primitive cell, 28.02 Å³ per atom, 3.67 g/cm³", "Neighbours: Si has 4 Se at 2.28 Å [SiSe₄ tetrahedron, angles 100 to 117°]. Se has 2 Si at 2.28 Å (80° apart). The shortest Si–Si distance is 2.92 Å.", "The strongest bonds, judged by their lengths, form chains, and the shortest contact between those is Se–Se at 3.83 Å.", "Formation energy: −0.494 eV per atom, from Si (space group Fd-3m) and trigonal Se (space group P3_121).", "Magnetism: no moments survive from a start with parallel spins.", "Band gap (r²SCAN+D3): 2.06 eV, indirect, from a point near k = (0.59, 0, 0) to the zone-boundary point k = (0, 1, 0). The least direct gap is 2.30 eV, at the zone-boundary point k = (0, 1, 0). Here k is in the reciprocal axes of the conventional cell."]}, "run_times": {"this_calculation": ["r²SCAN+D3 single point (6 atoms, 48 k-points, spin-polarised): 7 s on 4 vCPUs (Intel Xeon).", "r²SCAN+D3 relaxation, 2 runs (6 atoms): 13 s (48 k-points, 9 steps) and 18 s (245 k-points, 6 steps) on 4 vCPUs (Intel Xeon).", "r²SCAN+D3 single point with band energies, 2 runs (6 atoms, 72 k-points): 5 s (bands at 11 k-points) and 7 s (bands at 78 k-points) on 4 vCPUs.", "s-dftd3, D3 dispersion energies at several volumes (6 atoms): 1 s on 4 vCPUs (AMD EPYC).", "Together these used 3.4 vCPU-minutes."]}}